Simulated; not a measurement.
{"formula": "CaAg5Al7", "space_group": "Imm2", "property": "plasma frequency and Fermi velocity", "method": {"name": "r²SCAN", "program": "The DFT code and BoltzTraP2 26.3.1", "known_error": "In our tests on 28 metals, its plasma frequencies missed the measured ones by 13% in the median and were mostly too high, most of all in the magnets Fe and FeSn, at 1.7 and 2.6 times the measured."}, "notes": ["BoltzTraP2 interpolated the bands from 390 irreducible k-points. The sums over the Fermi surface are at 300 K, without spin–orbit coupling. The plasma frequency is Drude's, unscreened. All electrons are taken to have one mean free path λ, which isn't calculated. Correlations that make electrons heavier are left out."], "structure": {"cell": {"a": 5.495, "b": 9.216, "c": 9.086}, "sites": [["Ca", "2a", 0, 0, 0], ["Ag", "2b", 0, 0.5, 0.2945], ["Ag", "8e", 0.2488, 0.2578, 0.7462], ["Al", "2a", 0, 0, 0.3555], ["Al", "2a", 0, 0, 0.6472], ["Al", "2b", 0, 0.5, 0.7289], ["Al", "4d", 0, 0.2787, 0.4954], ["Al", "4d", 0, 0.355, 0.0062]], "relaxed_in": "r²SCAN", "starting_structure": "a calculated one from the Alexandria database"}, "values": {"plasma_frequency_eV": 4.79, "rms_fermi_velocity_1e5_m_per_s": 8.26, "resistivity_times_mean_free_path_1e-16_ohm_m2": 18.3, "lowest_plasma_frequency_eV": 4.49, "highest_plasma_frequency_eV": 5.16, "resistivity_times_mean_free_path_along_best_axis_1e-16_ohm_m2": 16.1, "resistivity_times_mean_free_path_along_worst_axis_1e-16_ohm_m2": 20.9}, "ground_state": {"method": "r²SCAN", "program": "dft", "energy_above_hull_meV_per_atom": 13, "magnetic_order": "none"}, "notes_on_the_results": {"notes": ["The plasma frequency is 5.16 eV along a, 4.69 along b and 4.49 along c, with a root mean square of 4.79. On their own k-mesh, these sums have 0.23 states per eV and atom at the Fermi level.", "The resistivity times λ is 16.1 × 10⁻¹⁶ Ω m² along a, 18.5 along b and 20.9 along c, with a harmonic mean of 18.3."]}, "run_times": {"this_property": ["r²SCAN single point with band energies, 5 runs (13 atoms, 180 k-points): from 13 s (bands at 59 k-points) to 37 s (bands at 320 k-points) on 16 vCPUs (AMD EPYC), summing to 2.2 min.", "BoltzTraP2, band interpolation and Boltzmann transport, 3 runs (13 atoms, 5 bands): from 6 s (59 irreducible k-points) to 8 s (390 irreducible k-points) on 4 vCPUs (Intel Xeon), summing to 21 s.", "Together these used 37 vCPU-minutes."]}}